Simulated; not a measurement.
{"formula": "Tb2O2S", "space_group": "P-3m1", "property": "band gap", "method": {"name": "HSE06, without phonons or spin–orbit coupling", "program": "our DFT code"}, "notes": ["Real 4f levels can lie within the gap, and absorb light below it.", "The remaining notes are on the crystal's structure and ground state.", "Tb is calculated as trivalent, with its 4f electrons held in the core, so their moment and levels are left out. Its PAW file is pslibrary's, regenerated with an added f projector that was set by agreement with VASP."], "values": {"band_gap_eV": 4.06, "gap_type": "indirect", "valence_top_at": "A", "conduction_bottom_at": "K", "least_direct_gap_eV": 4.37, "least_direct_gap_at": "Γ"}, "structure": {"cell": {"a": 3.812, "c": 6.618}, "sites": [["Tb", "2d", "1/3", "2/3", 0.2827], ["O", "2d", "1/3", "2/3", 0.6289], ["S", "1a", 0, 0, 0]], "relaxed_in": "r²SCAN", "starting_structure": "a calculated one from the Materials Project"}, "ground_state": {"method": "r²SCAN", "program": "our DFT code", "energy_above_hull_meV_per_atom": 0, "band_gap_eV": 3.34, "magnetic_order_without_4f_moments": "none"}, "notes_on_the_results": {"on_the_method": {"known_error": "In our tests on crystals other than halides to which it gave 4 to 6 eV, HSE06 missed 14 measured band gaps by 0.4 eV on average, nearly always too narrow, and 28 edges of absorption by as much, either way."}}, "run_times": {"this_property": ["Our DFT code, HSE06 single point with band energies (5 atoms, 75 k-points, bands at 3 k-points): 16 s on 16 vCPUs (AMD EPYC)."]}}